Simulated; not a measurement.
{"series": "F on P's site in GaP, at each charge, as a scatterer of heat", "what_changes": "the charge", "about": "These values are gathered from the members' own records, and the series may have further members that aren't given here. A pair of members is compared in the methods that have both. The methods disagree on it if two put it in opposite orders, each by more than any stated margin, and it's otherwise too close to tell if one is within that margin. Signs are counted likewise. A percentage is null where the mean size is within the margin. Agreement between methods doesn't show that they're right.", "quantities": [{"quantity": "the thermal resistivity that 1e20 defects per cm³ add at 300 K, in m K/kW", "methods_and_checks": ["Each value is from VASP's force constants in that method, our T-matrix for one defect, and phono3py's Boltzmann equation, with our own sum over the three lowest branches. HSE06 and PBEsol take part of their force constants from r²SCAN, so the three aren't independent. Scattering by free carriers is left out, and for dopants that give them the measured added resistivity is typically four times r²SCAN's. For other impurities r²SCAN's is typically off by a factor of 1.6, either way. Both missed our pass mark of 1.5. Defects nearly always lower the conductivity, so the tally of signs says little here."], "members": [{"member": "a charge of +2", "note": "In r²SCAN the guest has moved 0.7 Å off the site of the P that it replaces, so it isn't a plain substitution.", "r²SCAN": 24.9, "HSE06": 23.2, "PBEsol": 26.0}, {"member": "a charge of 0", "note": "It's rough in PBEsol, for a reason that its own record gives. In r²SCAN the guest has moved 1.1 Å off the site of the P that it replaces, so it isn't a plain substitution, and is more like an interstitial beside a vacancy.", "r²SCAN": 21.4, "HSE06": 20.7, "PBEsol": 22.5}], "agreement": {"all methods": {"on_each_member's_sign": {"agree": 2, "disagree": 0}, "on_each_pair's_order": {"agree": 1, "disagree": 0}}, "HSE06 against r²SCAN": {"on_each_member's_sign": {"agree": 2, "disagree": 0}, "on_each_pair's_order": {"agree": 1, "disagree": 0}, "mean_difference": -1.2, "mean_absolute_difference_as_percent_of_the_mean_size": 5.2, "mean_absolute_difference_in_changes_between_members_as_percent_of_their_mean_size": 28.6}, "PBEsol against r²SCAN": {"on_each_member's_sign": {"agree": 2, "disagree": 0}, "on_each_pair's_order": {"agree": 1, "disagree": 0}, "mean_difference": 1.1, "mean_absolute_difference_as_percent_of_the_mean_size": 4.8, "mean_absolute_difference_in_changes_between_members_as_percent_of_their_mean_size": 0.0}}}, {"quantity": "the fall in the conductivity, as a mean over directions, at 300 K with 1e20 defects per cm³, in per cent", "methods_and_checks": ["Each value is from VASP's force constants in that method, our T-matrix for one defect, and phono3py's Boltzmann equation, with our own sum over the three lowest branches. HSE06 and PBEsol take part of their force constants from r²SCAN, so the three aren't independent. Scattering by free carriers is left out, and for dopants that give them the measured added resistivity is typically four times r²SCAN's. For other impurities r²SCAN's is typically off by a factor of 1.6, either way. Both missed our pass mark of 1.5. Defects nearly always lower the conductivity, so the tally of signs says little here."], "members": [{"member": "a charge of +2", "note": "In r²SCAN the guest has moved 0.7 Å off the site of the P that it replaces, so it isn't a plain substitution.", "r²SCAN": 71.9, "HSE06": 72.4, "PBEsol": 71.9}, {"member": "a charge of 0", "note": "It's rough in PBEsol, for a reason that its own record gives. In r²SCAN the guest has moved 1.1 Å off the site of the P that it replaces, so it isn't a plain substitution, and is more like an interstitial beside a vacancy.", "r²SCAN": 68.7, "HSE06": 70.0, "PBEsol": 68.8}], "agreement": {"margin": 1.0, "all methods": {"on_each_member's_sign": {"agree": 2, "disagree": 0}, "on_each_pair's_order": {"agree": 1, "disagree": 0}}, "HSE06 against r²SCAN": {"on_each_member's_sign": {"agree": 2, "disagree": 0}, "on_each_pair's_order": {"agree": 1, "disagree": 0}, "mean_difference": 0.9, "mean_absolute_difference_as_percent_of_the_mean_size": 1.3, "mean_absolute_difference_in_changes_between_members_as_percent_of_their_mean_size": 25.0}, "PBEsol against r²SCAN": {"on_each_member's_sign": {"agree": 2, "disagree": 0}, "on_each_pair's_order": {"agree": 1, "disagree": 0}, "mean_difference": 0.05, "mean_absolute_difference_as_percent_of_the_mean_size": 0.1, "mean_absolute_difference_in_changes_between_members_as_percent_of_their_mean_size": 3.1}}}, {"quantity": "the guest's mean stiffness against being moved alone, as a change in per cent from that of the atom that it replaces", "methods_and_checks": ["Each value is from VASP's force constants in that method, our T-matrix for one defect, and phono3py's Boltzmann equation, with our own sum over the three lowest branches. HSE06 and PBEsol take part of their force constants from r²SCAN, so the three aren't independent. Scattering by free carriers is left out, and for dopants that give them the measured added resistivity is typically four times r²SCAN's. For other impurities r²SCAN's is typically off by a factor of 1.6, either way. Both missed our pass mark of 1.5."], "members": [{"member": "a charge of +2", "note": "In r²SCAN the guest has moved 0.7 Å off the site of the P that it replaces, so it isn't a plain substitution.", "r²SCAN": -75.0, "HSE06": -76.0, "PBEsol": -75.0}, {"member": "a charge of 0", "note": "It's rough in PBEsol, for a reason that its own record gives. In r²SCAN the guest has moved 1.1 Å off the site of the P that it replaces, so it isn't a plain substitution, and is more like an interstitial beside a vacancy.", "r²SCAN": -68.0, "HSE06": -69.0, "PBEsol": -70.0}], "agreement": {"margin": 2.0, "all methods": {"on_each_member's_sign": {"agree": 2, "disagree": 0}, "on_each_pair's_order": {"agree": 1, "disagree": 0}}, "HSE06 against r²SCAN": {"on_each_member's_sign": {"agree": 2, "disagree": 0}, "on_each_pair's_order": {"agree": 1, "disagree": 0}, "mean_difference": -1.0, "mean_absolute_difference_as_percent_of_the_mean_size": 1.4, "mean_absolute_difference_in_changes_between_members_as_percent_of_their_mean_size": 0.0}, "PBEsol against r²SCAN": {"on_each_member's_sign": {"agree": 2, "disagree": 0}, "on_each_pair's_order": {"agree": 1, "disagree": 0}, "mean_difference": -1.0, "mean_absolute_difference_as_percent_of_the_mean_size": 1.4, "mean_absolute_difference_in_changes_between_members_as_percent_of_their_mean_size": 28.6}}}]}